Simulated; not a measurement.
{"material": "amorphous As₃₃Ge₃₂Se₃₅", "family": "selector and phase-change alloys", "design": {"base": "As", "second": "Se", "second_percent": 35, "third": "Ge", "third_percent": 32, "fourth": null, "fourth_percent": 0}, "nominal_atomic_percent": {"As": 33.0, "Ge": 32.0, "Se": 35.0}, "method": "One cell of this glass, which learned potentials quenched from the melt and DFT then relaxed. One cell's values scatter about the glass's. The melts were cooled under a load, which was chosen to bring six trial glasses near their measured densities. So fast a quench leaves more disorder than a real glass has, and the composition may really crystallise or unmix. VASP then calculated the cells in r²SCAN+rVV10 at one k-point, without spin. A cell counts as relaxed if no force is over 0.15 eV/Å. A learned potential proposes how the ions follow a strain or a field, and directions in which it slides are pinned. That can leave one cell's modulus a fifth too high. The moduli are Voigt's averages, an upper bound. Neighbours are counted within 0.4 Å of the sum of their covalent radii but not across four-membered rings, and their means are over the atoms. The mean bond length averages each kind of bond's median. The formation energy is from the elements' crystals and molecules, whose runs had their own cutoff and k-meshes, with no correction. The electrons' responses are plain r²SCAN's. The spectrum is of independent electrons on a finer mesh, with the empty bands raised by HSE06's shift. Tauc's line is fitted where α is 100,000 to 400,000 per cm. The index is at 1550 nm, from that spectrum alone. The index leaves out the defects' absorption, below the Tauc gap or under 0.25 eV in r²SCAN. A nearly gapless cell's index can be a fifth from the others'.", "check_against_measurements": {"summary": "Against measurements on chalcogenide films and glasses, this method's mean error, and its root-mean-square error in a change, were: density 3% low and 4% (32 cases, and 1 with no value); Young's modulus 14% low and 20% (32 cases); index 7% high and 11% (18 cases); dielectric constant κ 4% high and 24% (8 cases, and 2 with no value); Tauc gap 22% low and 29% (27 cases). Over amorphous materials of all sorts, they were 1% high and 2% for 50 bond lengths, and 1% high and 13% for 53 coordination numbers. Between like materials the Tauc gap did no better than predicting no change. There were too few cases to judge dielectric constant κ. No formation energy or thermal conductivity was compared.", "properties": {"density": {"bar": "met", "least_change_taken_as_resolved": "10%"}, "Young's modulus": {"bar": "missed, with an error in a change of 20%, against a bar of 13% and 44% for predicting no change", "least_change_taken_as_resolved": "22%"}, "refractive index": {"bar": "missed, with an error in a change of 11%, against a bar of 3.5% and 22% for predicting no change", "least_change_taken_as_resolved": "13%"}, "mean bond length": {"bar": "missed, with an error in a change of 2.7% among films, against a bar of 2% and 22% for predicting no change", "least_change_taken_as_resolved": "4%"}, "mean coordination number": {"bar": "missed, with an error in a change of 13% (15% among films), against a bar of 10% and 69% for predicting no change", "least_change_taken_as_resolved": "17%"}}, "failed": {"Tauc gap, between like materials": "an error in a change of 29%, against a bar of 9% and 24% for predicting no change"}}, "atoms_in_the_cell": {"As": 32, "Ge": 31, "Se": 34}, "density_g_per_cm3": 4.76, "youngs_modulus_gpa": 32.175, "mean_coordination": 2.99, "mean_bond_length_angstrom": 2.463, "formation_energy_ev_per_atom": -0.036, "bulk_modulus_gpa": 22.866, "shear_modulus_gpa": 12.713, "failures": [], "structure_from_the_learned_potential": {"cubic_cell_side_angstrom": 13.742, "positions_angstrom": {"As": [[6.489, 7.312, 4.008], [0.041, 0.132, 13.728], [4.728, 7.037, 2.33], [11.77, 3.127, 11.892], [5.605, 1.538, 8.507], [5.844, 4.986, 4.872], [0.642, 4.367, 8.785], [0.445, 7.606, 1.709], [8.771, 4.306, 13.546], [12.358, 4.392, 6.405], [12.525, 5.764, 1.962], [5.793, 5.077, 1.178], [11.261, 6.685, 0.014], [9.917, 0.609, 13.688], [7.628, 11.814, 2.672], [11.766, 1.926, 9.703], [4.093, 3.709, 11.658], [6.978, 5.897, 12.927], [2.314, 10.199, 8.627], [10.281, 6.908, 4.678], [4.347, 8.8, 8.645], [5.079, 1.486, 10.986], [5.891, 5.178, 10.785], [13.319, 7.914, 13.109], [2.465, 0.36, 0.52], [11.548, 12.331, 3.114], [0.227, 2.427, 12.807], [8.09, 4.846, 2.103], [8.106, 0.26, 3.679], [4.888, 5.574, 7.122], [10.163, 13.365, 4.888], [7.558, 4.299, 6.49]], "Ge": [[9.695, 12.286, 1.417], [7.265, 11.843, 6.524], [1.239, 9.595, 6.478], [12.503, 0.627, 2.043], [2.41, 12.896, 9.054], [2.449, 10.198, 12.487], [5.026, 8.962, 0.755], [2.63, 3.286, 9.713], [10.733, 5.348, 7.887], [4.067, 3.268, 7.713], [5.758, 8.343, 6.284], [7.395, 9.735, 13.523], [4.955, 7.492, 10.754], [8.729, 7.196, 2.785], [11.866, 12.024, 9.447], [2.383, 2.052, 2.258], [12.543, 8.786, 8.956], [5.93, 12.773, 1.111], [11.022, 4.572, 4.254], [0.128, 3.909, 1.058], [0.77, 9.407, 10.446], [2.613, 2.603, 5.84], [10.582, 8.564, 1.496], [0.896, 12.988, 7.036], [10.89, 2.284, 6.795], [2.638, 6.202, 6.457], [3.597, 12.466, 2.243], [8.883, 6.384, 6.578], [7.848, 1.982, 13.46], [13.04, 4.947, 10.759], [5.636, 10.56, 9.819]], "Se": [[9.457, 11.222, 5.794], [1.726, 1.14, 10.332], [2.47, 4.286, 1.435], [0.011, 11.727, 10.853], [7.007, 12.05, 12.822], [7.344, 11.965, 8.954], [3.849, 1.605, 4.056], [10.687, 2.122, 1.668], [7.439, 1.873, 11.123], [9.819, 3.368, 9.032], [1.742, 4.667, 4.946], [2.982, 10.226, 1.342], [6.887, 0.324, 5.716], [4.195, 13.565, 7.578], [0.554, 1.491, 6.3], [6.945, 8.907, 11.1], [5.945, 1.472, 1.0], [4.055, 11.724, 11.23], [0.771, 5.97, 12.32], [9.091, 3.109, 5.119], [1.431, 11.572, 5.152], [10.568, 10.04, 9.514], [10.434, 0.015, 10.275], [12.781, 8.6, 6.583], [11.467, 6.654, 9.888], [3.576, 7.883, 12.724], [1.652, 6.539, 8.652], [7.919, 8.312, 7.521], [5.444, 10.68, 5.629], [0.073, 2.382, 3.117], [12.67, 9.126, 2.709], [10.366, 10.452, 13.705], [2.568, 8.164, 5.117], [12.339, 12.411, 7.178]]}}, "structure_relaxed_by_dft": {"cubic_cell_side_angstrom": 13.677, "positions_angstrom": {"As": [[6.458, 7.32, 4.044], [0.015, 0.122, 13.628], [4.714, 6.989, 2.375], [11.677, 3.122, 11.823], [5.57, 1.543, 8.514], [5.814, 4.982, 4.873], [0.594, 4.318, 8.707], [0.606, 7.636, 1.556], [8.801, 4.217, 13.517], [12.314, 4.465, 6.372], [12.68, 5.802, 2.075], [5.824, 5.049, 1.249], [11.305, 6.565, 0.139], [9.902, 0.54, 13.621], [7.556, 11.711, 2.602], [11.676, 1.911, 9.62], [4.091, 3.739, 11.68], [7.028, 5.842, 12.919], [2.336, 10.225, 8.433], [10.245, 6.954, 4.666], [4.254, 8.709, 8.616], [5.021, 1.471, 11.002], [5.935, 5.1, 10.798], [13.251, 7.854, 12.953], [2.458, 0.348, 0.456], [11.492, 12.221, 3.121], [0.229, 2.441, 12.731], [8.14, 4.788, 2.143], [8.034, 0.264, 3.574], [4.843, 5.603, 7.106], [10.066, 13.324, 4.835], [7.519, 4.308, 6.512]], "Ge": [[9.672, 12.169, 1.402], [7.168, 11.779, 6.432], [1.159, 9.6, 6.327], [12.465, 0.578, 2.054], [2.38, 12.825, 9.112], [2.352, 10.047, 12.486], [4.992, 9.003, 0.858], [2.617, 3.38, 9.731], [10.667, 5.376, 7.857], [4.034, 3.297, 7.718], [5.616, 8.391, 6.262], [7.475, 9.724, 13.423], [4.903, 7.37, 10.773], [8.688, 7.159, 2.777], [11.74, 11.99, 9.386], [2.383, 1.947, 2.304], [12.46, 8.773, 8.921], [5.961, 12.604, 0.863], [10.984, 4.634, 4.214], [0.157, 3.861, 1.093], [0.822, 9.473, 10.297], [2.587, 2.579, 5.851], [10.62, 8.511, 1.524], [0.903, 13.005, 7.035], [10.881, 2.323, 6.728], [2.595, 6.224, 6.393], [3.692, 12.399, 2.079], [8.816, 6.41, 6.544], [7.822, 1.922, 13.411], [12.949, 4.939, 10.688], [5.57, 10.415, 9.851]], "Se": [[9.374, 11.155, 5.733], [1.786, 1.226, 10.387], [2.52, 4.179, 1.449], [13.561, 11.678, 10.863], [7.304, 12.04, 12.571], [7.236, 11.832, 8.867], [3.773, 1.382, 4.134], [10.641, 2.058, 1.699], [7.415, 1.864, 11.066], [9.724, 3.34, 8.914], [1.795, 4.641, 4.869], [2.885, 10.15, 1.564], [6.813, 0.326, 5.631], [4.145, 13.548, 7.546], [0.474, 1.564, 6.323], [6.943, 8.766, 11.062], [5.857, 1.386, 0.914], [4.117, 11.497, 11.44], [0.82, 5.91, 12.212], [9.027, 3.141, 5.057], [1.279, 11.604, 5.039], [10.446, 10.007, 9.438], [10.287, 0.048, 10.205], [12.649, 8.564, 6.538], [11.365, 6.666, 9.906], [3.573, 7.809, 12.788], [1.536, 6.525, 8.548], [7.799, 8.313, 7.498], [5.366, 10.68, 5.431], [0.078, 2.333, 3.133], [12.771, 9.164, 2.614], [10.303, 10.313, 13.589], [2.507, 8.151, 4.981], [12.272, 12.359, 7.142]]}}, "run_times": ["melt and quench on a learned NEP in LAMMPS, and an anneal on PET-MAD-S 1.6, 6 runs (97 to 103 atoms): 803 to 1,017 s each on 4 vCPUs (AMD EPYC, Intel Xeon).", "r²SCAN+rVV10 relaxation in VASP, 6 runs (97 to 103 atoms): 414 to 1,389 s each on 16 vCPUs (AMD EPYC, Intel Xeon).", "r²SCAN response to a field in VASP, 4 runs (97 to 103 atoms): 1,631 to 2,860 s each on 16 vCPUs (AMD EPYC, Intel Xeon).", "r²SCAN+rVV10 force constants in VASP, 4 runs (97 to 103 atoms): 523 to 864 s each on 16 vCPUs (AMD EPYC, Intel Xeon).", "r²SCAN+rVV10 elastic constants in VASP, 6 runs (97 to 103 atoms): 691 to 1,587 s each on 16 vCPUs (AMD EPYC, Intel Xeon).", "HSE06 levels in VASP, 4 runs (97 to 103 atoms): 171 to 240 s each on 16 vCPUs (AMD EPYC, Intel Xeon).", "r²SCAN optical spectrum in VASP, 4 runs (97 to 103 atoms): 338 to 764 s each on 16 vCPUs (AMD EPYC, Intel Xeon)."]}